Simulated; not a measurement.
{"formula": "MgHf3Co4", "space_group": "R-3m", "property": "electric field gradients and quadrupole couplings", "method": {"name": "r²SCAN", "program": "dft", "known_error": "In our tests on 74 crystals, none a known magnet or with a U, 83 quadrupole couplings lay typically 10% from the measured ones, but small ones can be far off, and in four salts with nearly degenerate d orbitals Fe's Mössbauer splittings were mostly 1.6 to 3 times too large."}, "notes": ["The gradients are for atoms at rest. Vzz is the tensor's principal value of largest size. A coupling is the size of eQVzz/h, for the isotope's tabulated quadrupole moment Q (Stone, IAEA, INDC(NDS)-0833, 2021). A site's number counts its element's sites in the structure's order.", "Spin–orbit coupling is left out, which can move the gradients at and beside Hf. In our tests it moved some heavy elements' by next to nothing, and Bi's in Bi₂Se₃ by over half.", "The gradients are those of the magnetic state, whose order, uneven filling of the orbitals or slight distortion can give a site a gradient or an asymmetry that the structure's symmetry forbids. Where it makes a site's atoms differ, the largest is given. An NQR line leaves out the hyperfine field of that order, which would split it.", "The remaining notes are on the crystal's structure and ground state.", "r²SCAN puts the magnetic metals Cr, Fe and Co too low in energy beside many of their compounds, so one that has been made can seem unstable, most of all where that element is among its competing phases.", "r²SCAN can give a metal moments that are too large, or that the real one lacks, and can choose the wrong order."], "caution": "Some of these results are doubtful; see the notes after them.", "values": {"sites": {"Mg": {"Vzz_1e21_V_per_m2": 0.27, "asymmetry": 0.0, "isotope": "25Mg", "quadrupole_coupling_size_MHz": 1.3, "highest_NQR_line_MHz": 0.39}, "Hf1": {"Vzz_1e21_V_per_m2": -2.45, "asymmetry": 0.0, "isotope": "177Hf", "quadrupole_coupling_size_MHz": 199, "highest_NQR_line_MHz": 42.7}, "Hf2": {"Vzz_1e21_V_per_m2": 0.41, "asymmetry": 0.0, "isotope": "177Hf", "quadrupole_coupling_size_MHz": 33.6, "highest_NQR_line_MHz": 7.19}, "Co1": {"Vzz_1e21_V_per_m2": -0.64, "asymmetry": 0.0, "Vzz_axis": "along c (along its bonds to Hf and Mg)", "isotope": "59Co", "quadrupole_coupling_size_MHz": 6.51, "highest_NQR_line_MHz": 1.4}, "Co2": {"Vzz_1e21_V_per_m2": 1.67, "asymmetry": 0.0, "Vzz_axis": "along c (towards a neighbouring Hf)", "isotope": "59Co", "quadrupole_coupling_size_MHz": 16.9, "highest_NQR_line_MHz": 3.63}}}, "structure": {"cell": {"a": 4.409, "c": 21.627}, "sites": [["Mg", "3a", 0, 0, 0], ["Hf", "3b", 0, 0, 0.5], ["Hf", "6c", 0, 0, 0.2546], ["Co", "6c", 0, 0, 0.1275], ["Co", "6c", 0, 0, 0.3779]], "relaxed_in": "r²SCAN", "starting_structure": "a guess, made by putting other elements into a known structure and scaling its cell"}, "ground_state": {"method": "r²SCAN", "program": "dft", "energy_above_hull_meV_per_atom": 16, "magnetic_order": "ferromagnetic"}, "notes_on_the_results": {"notes": ["By Löwdin's projections, Co1's d orbitals hold 7.85 electrons, and dxy + dx²−y² − (dxz + dyz)/2 − dz² is −0.04, with z along the axis of Vzz; Co2's d orbitals hold 7.94 electrons, and dxy + dx²−y² − (dxz + dyz)/2 − dz² is +0.08, with z along the axis of Vzz. These counts move charge from anions to cations, so they compare only between sites with like neighbours, and to about 0.03 electron. A positive imbalance makes Vzz more positive, but uneven p orbitals, which aren't counted, often outweigh it.", "At Mg, Hf1 and Hf2, a coarser mesh of k-points may change the gradient by up to a quarter, or by 0.04 × 10²¹ V/m² where it is small."]}, "run_times": {"this_property": ["r²SCAN single point with electric field gradients, 2 runs (8 atoms, spin-polarised): 52 s (1,728 k-points) and 2.0 min (4,000 k-points) on 16 vCPUs (AMD EPYC).", "r²SCAN single point (8 atoms, 864 k-points, spin-polarised): 37 s on 16 vCPUs (AMD EPYC).", "Together these used 57 vCPU-minutes."]}}